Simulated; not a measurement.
{"material": "amorphous Fe₇₃B₁₇Cr₁₀", "nominal_atomic_percent": {"B": 17.0, "Cr": 10.0, "Fe": 73.0}, "how_its_cells_were_made": "The learned potential PET-OMat-S 1.0 cooled 4 melts of about 100 atoms (starting temperature 2500 to 2600 K) at 69 to 72 K/ps, with its pressure corrected to DFT's, to 45% of their starting temperature, and then to 300 K in a few ps. VASP, in r²SCAN at one k-point, with collinear spin from a ferromagnetic start, then relaxed each glass's atoms and volume at 0 K. So fast a quench leaves more disorder than a real glass has, and the composition may really crystallise or unmix.", "cell": "Number 4 of 4. One cell's values scatter about the glass's.", "atoms_in_the_cell": {"B": 18, "Cr": 10, "Fe": 75}, "structure": {"method": "A learned potential's quench, relaxed in r²SCAN by VASP.", "cubic_cell_side_angstrom": 10.395, "positions_angstrom": {"B": [[7.47, 5.19, 1.07], [8.31, 8.75, 1.23], [8.24, 1.82, 6.2], [6.22, 1.62, 9.82], [6.79, 8.13, 3.92], [6.49, 9.41, 7.43], [2.52, 1.1, 1.37], [7.96, 4.85, 7.83], [5.09, 5.21, 3.49], [5.66, 10.36, 2.17], [1.37, 0.28, 7.68], [10.09, 7.13, 7.06], [4.66, 9.55, 0.75], [8.81, 1.23, 2.67], [1.63, 9.8, 9.25], [1.46, 7.74, 1.51], [4.94, 8.62, 7.75], [0.45, 7.66, 4.35]], "Cr": [[8.22, 6.92, 2.53], [0.64, 6.18, 9.08], [4.89, 10.32, 6.39], [6.75, 10.05, 0.28], [2.42, 1.33, 9.56], [7.29, 10.26, 5.52], [8.45, 4.35, 9.77], [0.03, 2.37, 3.44], [5.97, 1.92, 6.32], [4.36, 3.91, 7.32]], "Fe": [[3.13, 0.14, 4.84], [8.84, 6.7, 8.77], [3.62, 8.2, 5.77], [0.91, 9.2, 5.63], [2.26, 8.41, 3.43], [4.91, 0.03, 9.04], [6.2, 5.43, 9.37], [0.84, 4.04, 1.98], [1.45, 4.14, 4.26], [9.99, 3.01, 5.67], [0.3, 3.49, 9.94], [0.59, 1.72, 1.13], [4.7, 3.48, 2.29], [2.28, 7.84, 9.76], [5.3, 1.49, 3.73], [6.03, 8.29, 1.91], [1.53, 9.73, 0.9], [5.66, 3.79, 4.82], [2.73, 3.29, 0.72], [8.32, 1.83, 10.14], [4.51, 2.82, 9.4], [3.06, 5.27, 2.71], [1.72, 5.79, 0.64], [6.68, 3.14, 8.36], [10.1, 7.83, 0.43], [7.89, 4.01, 5.88], [6.96, 4.2, 2.89], [3.55, 7.71, 1.44], [8.85, 3.19, 1.64], [9.24, 4.65, 3.63], [8.24, 6.4, 6.41], [9.47, 0.35, 4.57], [8.62, 9.29, 9.39], [8.82, 8.05, 4.71], [0.3, 8.71, 8.22], [7.44, 7.2, 0.19], [2.14, 6.46, 4.75], [7.43, 0.72, 8.15], [4.2, 5.65, 5.46], [9.33, 0.08, 1.15], [4.58, 1.33, 0.91], [6.78, 6.08, 4.43], [2.38, 4.24, 8.85], [6.92, 1.63, 1.81], [0.54, 6.35, 2.81], [5.21, 9.48, 4.08], [8.99, 2.72, 7.96], [6.32, 3.51, 0.48], [4.6, 7.24, 3.69], [9.76, 0.52, 6.94], [1.94, 4.4, 6.48], [1.38, 1.52, 5.51], [7.63, 9.85, 2.99], [3.51, 2.81, 5.17], [10.12, 4.79, 7.48], [3.6, 10.11, 2.42], [8.55, 8.75, 7.04], [6.12, 5.38, 6.86], [5.62, 5.96, 1.64], [10.31, 0.73, 9.29], [3.97, 5.43, 10.37], [6.11, 7.88, 5.91], [0.96, 2.46, 7.74], [4.96, 7.87, 9.9], [4.12, 6.64, 7.89], [6.65, 7.52, 8.25], [7.8, 2.26, 4.14], [1.21, 0.29, 3.18], [1.8, 6.89, 7.1], [10.31, 5.89, 5.36], [2.94, 9.26, 7.78], [10.17, 8.77, 2.72], [3.27, 1.55, 7.31], [2.69, 2.24, 3.03], [9.6, 5.54, 0.94]]}}, "density": {"method": "The volume that VASP's r²SCAN gave after the learned potential's quench.", "known_error": "Against 31 measured amorphous metals it was 3% high on average, and its root-mean-square error in a change was 9%.", "g_per_cm3": 7.25}}